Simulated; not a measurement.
{"formula": "GeSi3", "space_group": "P-4m2", "property": "a dopant's or impurity's charge states, levels and formation energy", "of": {"defect": "Cd on Ge's site"}, "series": ["Guests on Ge's site in GeSi3 (P-4m2)", "Cd on Ge's site in different crystals"], "results": {"r²SCAN": {"method": {"name": "r²SCAN supercell at one k-point, searched from several starting structures in PBEsol, corrected for its size, and set against HSE06's band edges, with the energies of the states that are stable or nearly so from a larger supercell of 96 atoms at four k-points", "program": "VASP 6.6.1 for the supercells and the alignment of the band edges, and our DFT code for the host's permittivities, gap in HSE06 and competing phases, with our own scripts for the search, the relaxations and the size correction", "known_error": "As it's run here, against 16 measured levels of s and p elements on a site (12 in Si or Ge), this method was 0.09 eV off on average, or 7% of the gap (34% at worst), where guessing mid-gap is 31% off. That passed our mark. It gave no value for 2 more. For impurities of all sorts it missed our pass mark in Ge, since it lacked over a fifth of the levels and it often mistook the change from one guest to another: 29 levels were 24% of the gap off on average, and mostly too high. The tests of the method as it's run here weren't blind: the calculation, and our rules for which values count, were refined after results on those cases had been seen, though nothing was fitted to them. Formation energies were checked only for 8 interstitial 3d metals in Si, and were 0.43 eV (16%) from measured ones on average, and mostly too low.", "formation_energies": "They are VASP's, all raised by 0.01 eV, which is our DFT code's difference from it on single points at a charge of −1, each with its own elements. That is because VASP's PAW files here are lighter."}, "values": {"host_band_gap_in_HSE06_eV": 0.92, "stable_charges": [0, -1, -2], "further_charges_may_be_stable": true, "transition_levels": [{"charges": "0/-1", "above_valence_band_eV": null, "below_conduction_band_eV": null}, {"charges": "-1/-2", "above_valence_band_eV": 0.8, "below_conduction_band_eV": 0.12}], "formation_energy_with_fermi_level_at_valence_band_top_eV": {"0": null, "-1": 2.99, "-2": 3.79}, "formation_energy_with_fermi_level_in_mid_gap_eV": 2.53, "growth_for_these_energies": {"favours_the_defect": "most", "chemical_potentials_from_elements_at_0_K_eV": {"Cd": 0.0, "Ge": 0.0}, "in_equilibrium_with": ["the phases into which the crystal would decompose, in its place", "elemental Cd", "elemental Ge"]}, "unpaired_electrons": {"0": 0, "-1": 1, "-2": 0}}, "bader_charges": {"method": "Bader's partition of r²SCAN's density in our DFT code, on VASP's structures and spins, in units of e. They are usually much smaller than formal charges.", "doubt": "For this defect, or for many in silicon, our DFT code warned of the partition, or left some electrons in basins without a nucleus. So all these charges may be far off.", "by_the_cell's_charge": {"0": {"guest": 0.0, "atom_that_it_replaces": -0.38, "nearest_neighbours": [{"element": "Si", "count": 4, "mean_charge": 0.09, "in_the_perfect_crystal": 0.17}]}, "−1": {"guest": -0.02, "atom_that_it_replaces": -0.38, "nearest_neighbours": [{"element": "Si", "count": 4, "mean_charge": 0.14, "in_the_perfect_crystal": 0.17}]}, "−2": {"guest": -0.04, "atom_that_it_replaces": -0.38, "nearest_neighbours": [{"element": "Si", "count": 4, "mean_charge": 0.23, "in_the_perfect_crystal": 0.17}]}}}, "second_code": {"method": "Our DFT code repeated the stable states in r²SCAN as single points on VASP's structures and spins, with its own PAW files and its own energies of the elements. It then searched each for a lower electronic state, with the spin free and the atoms held. The structures, the band edges, any change in a larger supercell and any hydrogen-like estimate are taken from the first calculation, so those aren't checked.", "levels_above_valence_band": {"(−1/−2)": {"VASP_eV": 0.8, "dft_eV": 0.79, "difference_as_percent_of_the_gap": -0.9}}, "formation_energy_from_the_elements_in_mid_gap": {"VASP_eV": 2.53, "dft_eV": 2.53, "difference_as_percent": 0.2}, "search_by_charge": {"0": "It found no state more than 0.05 eV lower.", "−1": "It found no state more than 0.05 eV lower.", "−2": "It found no state more than 0.05 eV lower."}}, "g0w0": {"method": "Our DFT code ran G₀W₀ from r²SCAN, without spin–orbit coupling, on the host's own cell, with a k-mesh of 4×4×3, and on the defect's closed shells, with the supercell's 48 sites and one k-point. A closed shell's quasiparticle gives the level with the atoms held, and our own code corrects that for the cell's size, taking its charge as a point. VASP's energy of the relaxation that follows is added where an electron leaves, and subtracted where one arrives. A level that takes several electrons at once is the mean of its steps. These levels weren't converged in the cell's size or checked against measurements, and a d or f level can depend strongly on the functional from which G₀W₀ starts.", "host's_gap_eV": 1.05, "levels": {"(−1/−2)": {"r²SCAN's_level_as_percent_of_HSE06's_gap": 87, "G₀W₀'s_level_above_its_valence_band_eV": 0.8, "as_percent_of_its_gap": 77, "steps": [{"from_charge": -2, "to_charge": -1, "G₀W₀'s_level_with_the_atoms_held_eV": 0.96, "r²SCAN's_relaxation_energy_eV": 0.1, "change_in_a_larger_supercell_eV": -0.26}]}}}}, "HSE06": {"method": {"name": "HSE06 supercell at one k-point, with the atoms relaxed from where r²SCAN left them after a search in PBEsol, and corrected for its size, with r²SCAN's changes of energy in a larger supercell of 96 atoms at four k-points", "program": "Our DFT code, after the semilocal runs in VASP 6.6.1, with our own scripts for the search, the relaxations and the size correction", "known_error": "As it's run here, against 18 measured levels of s and p elements on a site (13 in Si or Ge), this method was 0.08 eV off on average, or 9% of the gap (36% at worst), and mostly too high, where guessing mid-gap is 32% off. That passed our mark. For impurities of all sorts it missed our pass mark in Ge, since it lacked over a fifth of the levels and it often mistook the change from one guest to another: 30 levels were 24% of the gap off on average, and mostly too high. The tests of the method as it's run here weren't blind: the calculation, and our rules for which values count, were refined after results on those cases had been seen, though nothing was fitted to them."}, "values": {"host_band_gap_eV": 0.91, "stable_charges": [0, -1, -2], "further_charges_may_be_stable": true, "transition_levels": [{"charges": "0/-1", "below_conduction_band_eV": 0.53, "doubt": "Its hole may be widely spread, which in so small a cell makes it too deep"}, {"charges": "-1/-2", "above_valence_band_eV": 0.72, "below_conduction_band_eV": 0.2}]}}, "DD-RSH-CAM": {"method": {"name": "DD-RSH-CAM supercell at one k-point, with the atoms relaxed from where r²SCAN left them after a search in PBEsol, and also from where the other hybrid did, and corrected for its size, with r²SCAN's changes of energy in a larger supercell of 96 atoms at four k-points", "program": "Our DFT code, after the semilocal runs in VASP 6.6.1, with our own scripts for the search, the relaxations and the size correction", "known_error": "As it's run here, against 16 measured levels of s and p elements on a site (13 in Si or Ge), this method was 0.10 eV off on average, or 10% of the gap (42% at worst), and mostly too high, where guessing mid-gap is 31% off. That passed our mark. It gave no value for 2 more. For impurities of all sorts it missed our pass mark in Ge, since it lacked over a fifth of the levels and it often mistook the change from one guest to another: 30 levels were 23% of the gap off on average, and mostly too high. The tests of the method as it's run here weren't blind: the calculation, and our rules for which values count, were refined after results on those cases had been seen, though nothing was fitted to them."}, "values": {"host_band_gap_eV": 0.86, "stable_charges": [0, -1, -2], "further_charges_may_be_stable": true, "transition_levels": [{"charges": "0/-1", "above_valence_band_eV": 0.42, "below_conduction_band_eV": 0.44, "doubt": "Its hole may be widely spread, which in so small a cell makes it too deep"}, {"charges": "-1/-2", "above_valence_band_eV": 0.73, "below_conduction_band_eV": 0.13}]}}}, "formation_energy_from_the_elements_in_mid_gap": {"about": "The guest comes from its element at 0 K, and any atom that it replaces returns to its own, so no compound limits their chemical potentials. The Fermi level is in the middle of HSE06's gap, and each method has its own lowest charge there. The elements have r²SCAN's structures and magnetic orders in each method, but for weak moments and moves worth under 0.05 eV, and any change that r²SCAN found in a larger supercell is added in each. Unless it's noted otherwise, the r²SCAN and rev-vdW-DF2 values are VASP's, shifted by our DFT code's difference from it on single points in r²SCAN. The HSE06 value comes from the same code and supercells as its levels, with no dispersion forces. The rev-vdW-DF2 value comes from single points in VASP on r²SCAN's structures and spins, at each charge within 0.5 eV of the lowest in r²SCAN. HSE06's and rev-vdW-DF2's formation energies haven't been checked against measurements.", "r²SCAN": {"program": "VASP, shifted towards our DFT code", "charge": -1, "energy_eV": 2.53}, "HSE06": {"program": "our DFT code", "charge": -1, "energy_eV": 2.71, "by_charge_with_fermi_level_at_valence_band_top_eV": {"0": 2.78, "−1": 3.17, "−2": 3.88}}, "rev-vdW-DF2": {"program": "VASP, shifted towards our DFT code", "charge": -1, "energy_eV": 2.39}, "agreement": {"on_the_sign": "they agree", "spread_eV": 0.32, "spread_as_percent_of_the_mean_size": 13}}, "explaining_quantities": {"about": "These are for the first supercell, and the charges that came out stable, except those whose energy is only an estimate. Each functional relaxes from the last one's structure, and stops once it's predicted to gain under 8 meV more (16 in r²SCAN, after its first step), so distances may be a few hundredths of an Å off its own minimum, or still the last one's. One k-point can split bonds that should be equal, by as much as 6% for a soft centre in a narrow gap, and so a splitting of that size doesn't show a real distortion. A guest's move off its site may be false too. Orbitals are Kohn–Sham ones at the supercell's one k-point, which misses the band edges, and count from that functional's own valence-band top with no correction for the cell's charge, so they aren't transition levels. The nearest atoms needn't all be bonded.", "host_band_edges_on_r²SCAN's_structure_with_the_mean_potentials_aligned": {"r²SCAN": {"valence_band_top_eV": 0.0, "conduction_band_bottom_eV": 0.57}, "HSE06": {"valence_band_top_eV": -0.23, "conduction_band_bottom_eV": 0.69}}, "host_static_permittivity_in_r²SCAN_principal_values": [12.4, 12.4, 12.4], "r²SCAN": {"moments_and_shares": "within VASP's atomic spheres", "nearest_atoms_of_the_replaced_atom_Å": {"Si": [2.39, 2.39, 2.4, 2.4]}, "by_charge": {"0": {"is_settled": false, "no_atom_moved_in_this_functional": true, "nearest_atoms_Å": {"Si": [2.46, 2.46, 2.55, 2.55]}, "guest_off_its_site_Å": 0.08, "largest_move_of_a_host_atom_Å": 0.17, "the_cell's_moment_μB": 0, "highest_filled_orbital": {"eV": -0.09, "percent_on_the_guest": 17}, "lowest_empty_orbital": {"eV": 0.37, "percent_on_the_guest": 11}}, "-1": {"no_atom_moved_in_this_functional": true, "nearest_atoms_Å": {"Si": [2.46, 2.47, 2.51, 2.51]}, "guest_off_its_site_Å": 0.04, "largest_move_of_a_host_atom_Å": 0.13, "the_cell's_moment_μB": 1, "moment_on_the_guest_μB": 0.06, "highest_filled_orbital": {"eV": 0.21, "percent_on_the_guest": 11}, "lowest_empty_orbital": {"eV": 0.53, "percent_on_the_guest": 13}}, "-2": {"no_atom_moved_in_this_functional": true, "nearest_atoms_Å": {"Si": [2.46, 2.46, 2.47, 2.47]}, "guest_off_its_site_Å": 0.01, "largest_move_of_a_host_atom_Å": 0.08, "the_cell's_moment_μB": 0, "highest_filled_orbital": {"eV": 0.4, "percent_on_the_guest": 14}, "lowest_empty_orbital": {"eV": 1.24, "percent_on_the_guest": 2}}}}, "HSE06": {"moments_and_shares": "Hirshfeld's and Voronoi's, in our DFT code", "nearest_atoms_of_the_replaced_atom_Å": {"Si": [2.39, 2.39, 2.4, 2.4]}, "by_charge": {"0": {"nearest_atoms_Å": {"Si": [2.47, 2.48, 2.59, 2.59]}, "guest_off_its_site_Å": 0.09, "largest_move_of_a_host_atom_Å": 0.2, "the_cell's_moment_μB": 0, "highest_filled_orbital": {"eV": -0.09, "percent_on_the_guest": 13}, "lowest_empty_orbital": {"eV": 0.67, "percent_on_the_guest": 9}}, "-1": {"nearest_atoms_Å": {"Si": [2.48, 2.48, 2.54, 2.54]}, "guest_off_its_site_Å": 0.05, "largest_move_of_a_host_atom_Å": 0.15, "the_cell's_moment_μB": 1, "moment_on_the_guest_μB": 0.13, "highest_filled_orbital": {"eV": 0.21, "percent_on_the_guest": 8}, "lowest_empty_orbital": {"eV": 0.87, "percent_on_the_guest": 11}}, "-2": {"nearest_atoms_Å": {"Si": [2.48, 2.48, 2.48, 2.49]}, "guest_off_its_site_Å": 0.01, "largest_move_of_a_host_atom_Å": 0.1, "the_cell's_moment_μB": 0, "highest_filled_orbital": {"percent_on_the_guest": 11}, "lowest_empty_orbital": {"eV": 1.6, "percent_on_the_guest": 1}}}}, "DD-RSH-CAM": {"moments_and_shares": "Hirshfeld's and Voronoi's, in our DFT code", "nearest_atoms_of_the_replaced_atom_Å": {"Si": [2.39, 2.39, 2.4, 2.4]}, "by_charge": {"+1": {"is_settled": false, "nearest_atoms_Å": {"Si": [2.54, 2.56, 2.6, 2.61]}, "guest_off_its_site_Å": 0.02, "largest_move_of_a_host_atom_Å": 0.25, "the_cell's_moment_μB": 1, "moment_on_the_guest_μB": 0.15, "highest_filled_orbital": {"eV": -0.26, "percent_on_the_guest": 11}, "lowest_empty_orbital": {"eV": 0.46, "percent_on_the_guest": 13}}, "0": {"nearest_atoms_Å": {"Si": [2.49, 2.49, 2.59, 2.6]}, "guest_off_its_site_Å": 0.08, "largest_move_of_a_host_atom_Å": 0.21, "the_cell's_moment_μB": 0, "highest_filled_orbital": {"eV": -0.06, "percent_on_the_guest": 13}, "lowest_empty_orbital": {"eV": 0.7, "percent_on_the_guest": 9}}, "-1": {"nearest_atoms_Å": {"Si": [2.49, 2.5, 2.55, 2.55]}, "guest_off_its_site_Å": 0.04, "largest_move_of_a_host_atom_Å": 0.16, "the_cell's_moment_μB": 1, "moment_on_the_guest_μB": 0.13, "highest_filled_orbital": {"eV": 0.23, "percent_on_the_guest": 8}, "lowest_empty_orbital": {"eV": 0.89, "percent_on_the_guest": 10}}, "-2": {"nearest_atoms_Å": {"Si": [2.49, 2.49, 2.49, 2.5]}, "guest_off_its_site_Å": 0.01, "largest_move_of_a_host_atom_Å": 0.11, "the_cell's_moment_μB": 0, "highest_filled_orbital": {"eV": 0.41, "percent_on_the_guest": 10}, "lowest_empty_orbital": {"eV": 1.51, "percent_on_the_guest": 1}}}}}, "structure": {"host": {"relaxed_in": "r²SCAN", "relaxed_by": "our DFT code", "cell": {"a": 3.886, "c": 5.493}, "sites": [["Ge", "1a", 0, 0, 0], ["Si", "1c", 0.5, 0.5, 0.5], ["Si", "2g", 0, 0.5, 0.2549]], "starting_structure": "an ordered model of a disordered alloy, made by putting other elements into a structure from the Materials Project or the Crystallography Open Database and relaxing it with the learned potential PET-OMat"}, "defect_in_r²SCAN": {"supercell_vectors_Å": [[-3.886, -7.771, -5.493], [3.886, -7.771, 5.493], [-7.771, 3.886, 5.493]], "the_16_nearest_atoms_from_the_guest_by_charge_Å": {"0, not settled": [["Si", -2.02, -0.03, -1.4], ["Si", 2.03, -0.01, -1.38], ["Si", 0.0, 1.95, 1.65], ["Si", 0.0, -1.96, 1.64], ["Ge", -0.02, 3.77, 0.05], ["Ge", 0.02, -3.79, 0.05], ["Si", 1.98, 1.92, -2.71], ["Si", -1.99, 1.92, -2.71], ["Si", 1.98, -1.94, -2.71], ["Si", -1.97, -1.96, -2.73], ["Ge", -3.9, -0.03, 0.02], ["Ge", 3.91, 0.01, 0.07], ["Si", -1.97, -1.96, 2.87], ["Si", -1.98, 1.95, 2.87], ["Si", 1.97, -1.96, 2.87], ["Si", 1.98, 1.97, 2.87]], "-1": [["Si", -2.0, -0.02, -1.44], ["Si", 2.02, 0.0, -1.42], ["Si", 0.0, -1.97, 1.56], ["Si", 0.0, 1.97, 1.57], ["Ge", -0.02, 3.82, 0.05], ["Ge", 0.02, -3.83, 0.05], ["Si", 1.97, 1.94, -2.74], ["Ge", -3.89, -0.02, -0.02], ["Si", -1.99, 1.93, -2.74], ["Si", 1.98, -1.93, -2.74], ["Ge", 3.9, 0.02, 0.04], ["Si", -1.98, -1.95, -2.75], ["Si", -1.95, -1.96, 2.82], ["Si", -1.96, 1.97, 2.82], ["Si", 1.95, -1.97, 2.83], ["Si", 1.96, 1.99, 2.83]], "-2": [["Si", 0.0, 1.98, 1.47], ["Si", 0.0, -1.98, 1.46], ["Si", -1.97, -0.03, -1.48], ["Si", 1.99, 0.0, -1.47], ["Ge", -0.04, 3.86, 0.03], ["Ge", 0.01, -3.87, 0.04], ["Ge", 3.88, 0.02, 0.0], ["Ge", -3.88, -0.02, -0.07], ["Si", 1.96, 1.94, -2.77], ["Si", -1.94, 1.97, 2.76], ["Si", 1.92, -1.99, 2.77], ["Si", -1.99, 1.92, -2.77], ["Si", -1.94, -1.98, 2.76], ["Si", 1.98, -1.93, -2.77], ["Si", 1.92, 2.0, 2.78], ["Si", -2.0, -1.95, -2.78]]}}}, "notes": {"on all the methods": ["Charges from +2 to −2 were calculated, in a supercell of 48 atoms whose images lie 10.3 Å apart. There, at one mean-value k-point, away from Γ, VASP relaxed 43 defect structures with PBEsol, and then, with r²SCAN, the best at each charge that the defect held. A relaxation stops, often at its first step in the second functional, once it is predicted to gain under 4 meV more in the first or 8 meV in the second (16 after its first step), and that gain is counted. One that runs out of steps may have up to 50 meV left. The size correction (after Kumagai and Oba) uses a static permittivity of 12.4. Of the structures in PBEsol, 28 began from random distortions, at charges of +2, +1, 0, −1 and −2. Where PBEsol left other forms near the best there, the lowest few were relaxed in r²SCAN too. That stage found no clearly lower state that is counted.", "That near the conduction-band bottom, and at so high a charge, (−1/−2) may not lie in the gap at all, given the error of the correction for the cell's size.", "Only the nearest neighbours are listed, so longer bonds may be left out.", "Every value leaves out spin–orbit coupling, which in r²SCAN narrows the host's gap by 0.04 eV (7%).", "The host was relaxed with its symmetry kept. On a coarser k-mesh that both codes took, VASP's gap with the supercell's PAW files differs from our DFT code's in HSE06 by +0.010 eV (+1.1%), and in DD-RSH-CAM by +0.031 eV (+3.5%).", "DD-RSH-CAM's share of exact exchange comes from the electronic permittivity in r²SCAN, and wasn't made self-consistent. Fitted to the screening in the random-phase approximation on r²SCAN's bands, its inverse range is 1.23 Å⁻¹.", "The search can still miss a lower structure. In 91 settled defects of a random sample, twelve further random starting structures at each charge that they held lowered the least energy at some Fermi level by over 0.1 eV in 11, in r²SCAN's first supercell. The median of those falls was 0.4 eV (17% of the gap), and the largest 1.9 eV. Counting unstable charges too, 27 of 424 states fell by over 0.1 eV. This record's values include no such further random structures.", "To scale any error here, 0.1 eV is 11% of this crystal's gap in HSE06. The tests and other runs of ours that the methods' notes cite mostly used earlier builds of the programs."], "on r²SCAN": ["Aligned by the mean electrostatic potential, HSE06's valence-band top lies 0.23 eV below r²SCAN's, and its conduction-band bottom 0.12 eV above r²SCAN's, whose gap is 0.57 eV with the supercell's settings. Unless it is said below, a deep level stays put while those edges move, so its depth changes by that edge's shift.", "With r²SCAN, VASP also relaxed the states that are stable or nearly so in a larger supercell, of 96 atoms whose images lie 13.5 Å apart, and corrected them likewise. That changed their energies by +0.35 eV at 0, +0.21 eV at −1 and −0.05 eV at −2. In that cell they and the perfect crystal were last relaxed with four k-points in place of one, which by itself changed their energies by up to 0.06 eV, except that a state with a trapped or a widely spread carrier kept one, and takes that change from a state without it. The results include those changes, while the structures are the first cell's. Any other charge takes the change of the nearest one that was repeated. Counting from the valence-band top, the first cell alone gave (0/−1) at 0.16 eV. Not all of that is settled. A still larger cell might move (0/−1), (−1/−2) and the formation energy by up to as much again, either way.", "At a charge of 0 the hole has a wide orbital made of the band's own states, so that hole's energy is counted from the valence-band top, and moves with it from r²SCAN to HSE06. It isn't clear whether one of its orbitals shifts with a band edge from r²SCAN to HSE06, which leaves its acceptor level (between 0.02 and 0.48 eV above the valence-band top) unsettled.", "At a charge of −2, it has 4 Si at 2.47 Å, where Ge had 4 Si at 2.39 Å. At a charge of −1, with one unpaired electron and 47% of the atoms' spin on two Si and one Cd, it has 4 Si at 2.46 to 2.51 Å, where Ge had 4 Si at 2.39 Å. At a charge of 0, it has 4 Si at 2.46 to 2.55 Å, where Ge had 4 Si at 2.39 Å.", "These energies put the crystal 8 meV per atom above its competing phases of other formulas, which is within the functional's error, so it is taken as level with them, which narrows the chemical potentials' range or fixes them.", "These further numbers aren't settled. A state at a charge of +1 isn't counted, since a carrier is too loosely held for this method to be trusted on its energy. If it is counted, then by r²SCAN's own states, at +2, +1, 0, −1 and −2, (+1/0) lies 0.00 eV above the valence-band top. A carrier in a wide orbital is counted from its band edge there, and moves with it from r²SCAN to HSE06. The energy of so spread a hole depends on the cell. At its one k-point, the perfect crystal's highest filled level lies 0.22 eV below the valence-band top.", "These numbers aren't settled, and are only for information. With the Fermi level at the valence-band top, the formation energy came out at 2.98 eV at a charge of 0. Counted from the valence-band top, the runs put the level (0/−1) at 0.02 eV.", "With the Fermi level at the valence-band top, the formation energy is 3.41 eV at a charge of +2. By these runs that charge is never stable, and in a larger cell the defect may not keep it.", "The chemical potentials rest on energies at 0 K in r²SCAN, by our DFT code, of the elements, the host and any competing phases, each relaxed within its symmetry and searched for lower magnetic states in small cells. Those phases were picked from lists of known and predicted crystals by earlier calculations and learned potentials' estimates, so one may have been missed. Unmeasured cells that seem to be only the host with a little of the guest weren't counted."], "on HSE06": ["Our DFT code then relaxed the perfect cell and seven of the defect's structures in HSE06, on the same lattice. The perfect cell's atoms hardly moved. The valence-band top and the gap of 0.91 eV are HSE06's by our DFT code for the crystal's own cell, whose atoms were relaxed likewise, but on a k-mesh and with its symmetry kept. That narrowed the gap by 0.01 eV.", "A carrier that is widely spread in r²SCAN isn't shown to be localised in the hybrid. In so small a cell such a hole's exchange with itself and the size correction tend to make its level too deep, and it may really be shallow.", "At each structure's end our DFT code searched for a lower electronic state, with the net spin free. The atoms were held in that search, so it can miss a state that is lower only once they have moved. At a charge of +1 it found a state 0.12 eV lower, with a net moment of 1.0 μB, which isn't counted, since a carrier is in a band or a wide orbital there, which gains too much by exchange with itself in so small a cell.", "With r²SCAN, VASP also relaxed the states that are stable or nearly so in a larger supercell, of 96 atoms whose images lie 13.5 Å apart, and corrected them likewise. That changed their energies by +0.35 eV at 0, +0.21 eV at −1 and −0.05 eV at −2. In that cell they and the perfect crystal were last relaxed with four k-points in place of one, which by itself changed their energies by up to 0.06 eV, except that a state with a trapped or a widely spread carrier kept one, and takes that change from a state without it. HSE06 wasn't run in that cell, and its energies at those charges are given the same changes. A still larger cell might move a level by up to as much again, either way. Any other charge takes the change of the nearest one that was repeated.", "As the Fermi level rises through the gap, the defect's charge goes from 0 to −1, then −2. (0/−1) lies 0.39 eV above the valence-band top and 0.53 eV below the conduction-band bottom. (−1/−2) lies 0.72 eV above the valence-band top and 0.20 eV below the conduction-band bottom. No positive state was found to be stable in the gap (though the crossing (+1/0) lies only 0.25 eV inside the valence band).", "Counting from the valence-band top, the study from r²SCAN's energies, in HSE06's gap of 0.92 eV on r²SCAN's structure, has (0/−1) at 0.02 eV; (−1/−2) at 0.80 eV. Not all of that study's levels are settled.", "At a charge of −2, it has 4 Si at 2.48 Å, where Ge had 4 Si at 2.39 Å. At a charge of −1, with one unpaired electron and 48% of the atoms' spin on two Si and one Cd, it has 4 Si at 2.48 to 2.54 Å, where Ge had 4 Si at 2.39 Å. At a charge of 0, it has 4 Si at 2.47 to 2.59 Å, where Ge had 4 Si at 2.39 Å.", "The defect's own relaxation in HSE06 gained 0.01 eV at +2, 0.01 eV at +1, 0.02 eV at 0, 0.01 eV at −1 and 0.01 eV at −2.", "The following capture's numbers are only for information, and aren't settled, since a carrier has a wide orbital, which so small a cell confines. At a charge of 0 the defect can capture an electron from the conduction-band bottom, which frees 0.53 eV. The atoms then move, by 1.0 amu^½ Å in mass-weighted distance, and give 0.09 eV to phonons, so the emission peaks at 0.44 eV. By the forces that set off that motion, the phonons' mean energy is 42 meV, and so the Huang–Rhys factor is 2.1. That makes the band 0.14 eV wide at half its height in the cold, and 0.18 eV at 300 K. The two states' parabolas cross 0.54 eV up, which is the classical barrier to capture without light. Any error in HSE06's gap passes into these energies.", "These further numbers aren't settled. Another state at a charge of +1 isn't counted, since a carrier is held only weakly or loosely, and a distortion that wasn't calculated might trap it. If it is counted, then by HSE06's own states, at +2, +1, 0, −1 and −2, (+1/0) lies 0.04 eV above the valence-band top. The energy of so spread a hole depends on the cell. At its one k-point, the perfect crystal's highest filled level lies 0.26 eV below the valence-band top, and the hole gains up to 0.13 eV by exchange with itself."], "on DD-RSH-CAM": ["Our DFT code then relaxed the perfect cell and eight of the defect's structures in DD-RSH-CAM, on the same lattice. The perfect cell's atoms hardly moved. The valence-band top and the gap of 0.86 eV are DD-RSH-CAM's by our DFT code for the crystal's own cell, whose atoms were relaxed likewise, but on a k-mesh and with its symmetry kept. That narrowed the gap by 0.03 eV. DD-RSH-CAM's share of exact exchange falls from 100% at short range to 8% at long range, which is the inverse of the crystal's electronic permittivity, and is half way between at 0.4 Å.", "A carrier that is widely spread in r²SCAN isn't shown to be localised in the hybrid. In so small a cell such a hole's exchange with itself and the size correction tend to make its level too deep, and it may really be shallow.", "A charge of +1 isn't counted, since its last carriers may belong to the host, and stay near the defect only in so small a cell. But it may be a real state of the defect.", "At each structure's end our DFT code searched for a lower electronic state, with the net spin free. The atoms were held in that search, so it can miss a state that is lower only once they have moved. At a charge of +1 the state that counts is that search's, with one unpaired electron, and lies 0.31 eV below the state with three unpaired electrons from which the search began, which is part of its gain on relaxing.", "At a charge of +1 the defect was also relaxed from the structure and spin that it has in HSE06, which gave no clearly lower state that it holds tightly.", "With r²SCAN, VASP also relaxed the states that are stable or nearly so in a larger supercell, of 96 atoms whose images lie 13.5 Å apart, and corrected them likewise. That changed their energies by +0.35 eV at 0, +0.21 eV at −1 and −0.05 eV at −2. In that cell they and the perfect crystal were last relaxed with four k-points in place of one, which by itself changed their energies by up to 0.06 eV, except that a state with a trapped or a widely spread carrier kept one, and takes that change from a state without it. DD-RSH-CAM wasn't run in that cell, and its energies at those charges are given the same changes. A still larger cell might move a level by up to as much again, either way. Any other charge takes the change of the nearest one that was repeated.", "As the Fermi level rises through the gap, the defect's charge seems to go from +1 to 0, then −1, then −2. (+1/0) isn't settled, and came out 0.07 eV above the valence-band top and 0.79 eV below the conduction-band bottom. (0/−1) lies 0.42 eV above the valence-band top and 0.44 eV below the conduction-band bottom. (−1/−2) lies 0.73 eV above the valence-band top and 0.13 eV below the conduction-band bottom.", "Counting from the valence-band top, the study from r²SCAN's energies, in HSE06's gap of 0.9 eV, has (0/−1) at 0.02 eV; (−1/−2) at 0.80 eV. That puts (0/−1) 0.91 eV and (−1/−2) 0.12 eV below HSE06's conduction-band bottom. Not all of that study's levels are settled.", "At a charge of −2, it has 4 Si at 2.49 Å, where Ge had 4 Si at 2.39 Å. At a charge of −1, with one unpaired electron and 47% of the atoms' spin on two Si and one Cd, it has 4 Si at 2.49 to 2.55 Å, where Ge had 4 Si at 2.39 Å. At a charge of 0, it has 4 Si at 2.49 to 2.60 Å, where Ge had 4 Si at 2.39 Å. At a charge of +1, with one unpaired electron and 52% of the atoms' spin on two Si and one Cd, it has 4 Si at 2.54 to 2.61 Å, where Ge had 4 Si at 2.39 Å.", "The defect's own relaxation in DD-RSH-CAM gained 0.02 eV at +2, 0.32 eV at +1, 0.02 eV at 0, 0.02 eV at −1 and 0.01 eV at −2.", "The following capture's numbers are only for information, and aren't settled, since a carrier has a wide orbital, which so small a cell confines. At a charge of 0 the defect can capture an electron from the conduction-band bottom, which frees 0.44 eV. The atoms then move, by 1.0 amu^½ Å in mass-weighted distance, and give 0.08 eV to phonons, so the emission peaks at 0.36 eV. They relax too little within the cell for the phonons' energy to be told from noise, but by a classical estimate the band is 0.15 eV wide at half its height at 300 K. As it came, that energy is 42 meV, for a Huang–Rhys factor of 2.0, which is only for information. The two states' parabolas cross 0.39 eV up, which is the classical barrier to capture without light. Any error in DD-RSH-CAM's gap passes into these energies."]}, "run_times": ["HSE06 single point, with a search for lower states, in our DFT code, 2 runs (48 atoms): 65 to 255 s each on 8 vCPUs (AMD EPYC, Intel Xeon).", "HSE06 relaxation, with a search for lower states, in our DFT code, 8 runs (48 atoms): 29 to 587 s each on 8 vCPUs (AMD EPYC, Intel Xeon).", "HSE06 band edges of the host in our DFT code (4 atoms): 4 s on 16 vCPUs (AMD EPYC).", "HSE06 relaxation of the host's own cell in our DFT code (4 atoms): 11 s on 8 vCPUs (Intel Xeon).", "HSE06 band edges of the host in our DFT code (4 atoms): 14 s on 8 vCPUs (Intel Xeon).", "DD-RSH-CAM single point, with a search for lower states, in our DFT code, 2 runs (48 atoms): 68 to 147 s each on 8 vCPUs (AMD EPYC).", "DD-RSH-CAM relaxation, with a search for lower states, in our DFT code, 9 runs (48 atoms): 33 to 1,448 s each on 8 vCPUs (AMD EPYC, Intel Xeon).", "DD-RSH-CAM band edges of the host in our DFT code (4 atoms): 4 s on 16 vCPUs (AMD EPYC).", "DD-RSH-CAM relaxation of the host's own cell in our DFT code (4 atoms): 11 s on 8 vCPUs (AMD EPYC).", "DD-RSH-CAM band edges of the host in our DFT code (4 atoms): 12 s on 8 vCPUs (Intel Xeon).", "HSE06 single point of a reference in our DFT code, 2 runs (2 atoms): 16 to 17 s each on 8 vCPUs (AMD EPYC).", "r²SCAN single point, with a search for lower states, in our DFT code, 4 runs (48 atoms): 23 to 97 s each on 8 vCPUs (AMD EPYC, Intel Xeon).", "r²SCAN single point of a reference in our DFT code, 2 runs (2 atoms): 4 to 5 s each on 8 vCPUs (AMD EPYC).", "G₀W₀ of the host in our DFT code (4 atoms): 16 s on 16 vCPUs (Intel Xeon).", "G₀W₀ of a doped supercell in our DFT code (48 atoms): 118 s on 16 vCPUs (Intel Xeon)."]}